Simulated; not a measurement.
{"formula": "LaCo4Sn6", "space_group": "I-42m", "property": "orbital make-up of the electronic states", "method": {"name": "r²SCAN, with Löwdin's projections of the states", "program": "our DFT code", "known_error": "In our tests on 61 crystals, our DFT code and VASP agreed within 0.05 eV on a centre and 1 point on a share nine times in ten, but another choice of orbitals often changes a share by 10 to 60% of itself, and typically moves a centre by 0.1 eV, or by 0.3 for an early metal's d and 0.7 for a metal's p."}, "notes": ["Our DFT code projects the states on free atoms' orbitals, made orthogonal by Löwdin's method, and our own script averages over energy, so counts and shares are approximate.", "A shell's centre is the mean energy of the middle 80% of its filled states, over all its element's atoms, and its marks are the means around their 10% and 90% points. Its count includes its share of the bonds, so a formally empty shell has one too.", "Energies are from the Fermi level, and states are counted down to −12 eV, or −17 for La 5d, Sn 5s and Sn 5p. A shell may have gaps between its marks, so its centre is a mean and needn't be a level. Weight in a distant band can pull a mark far out, and the centre too.", "Densities of states are of both spins, and are converged to about 5%, except beside narrow peaks and in dips. Those at the Fermi level are averaged over about 0.1 eV, so beside a steep edge they take in its tail.", "The rest of the states lies in shells that aren't named, such as most elements' outer s, or in no orbital, as between the atoms. Most metals' empty p shells aren't projected on, so their neighbours' counts and shares take in part of that weight.", "The d shell of La is wide enough to take in part of the neighbours' states, so its weight in the filled states and at the Fermi level can be too high.", "The f shell of La is empty in the free atom, so its count is mixed in from other states, and its weight in the filled states and at the Fermi level depends much on the projection.", "These states are calculated without spin–orbit coupling, which would split Sn 5p.", "The remaining notes are on the crystal's structure and ground state.", "r²SCAN puts the magnetic metals Cr, Fe and Co too low in energy beside many of their compounds, so one that has been made can seem unstable, most of all where that element is among its competing phases. r²SCAN puts grey tin, the reference for Sn, about 0.1 eV per atom too far below white tin, the metal (against the real difference in Mehl et al., arXiv:2010.07168). So a metal's formation energy can be about 0.1 eV too high for each Sn atom, as our fit to measured intermetallics also finds, with a wide scatter. That changes its energy above the hull only where elemental Sn is a competing phase.", "r²SCAN can give a metal moments that are too large, or that the real one lacks, and can choose the wrong order."], "values": {"filled_shells": {"La 5d": {"electrons_per_atom": 2.4, "centre_eV": -3.1, "lower_mark_eV": -8.1, "upper_mark_eV": -0.8}, "La 4f": {"electrons_per_atom": 0.2, "centre_eV": -1.79, "lower_mark_eV": -4.9, "upper_mark_eV": -0.4}, "Co 3d": {"electrons_per_atom": 8.1, "centre_eV": -1.83, "lower_mark_eV": -3.5, "upper_mark_eV": -0.8}, "Sn 5s": {"electrons_per_atom": 1.4, "centre_eV": -7.85, "lower_mark_eV": -10.3, "upper_mark_eV": -3.7}, "Sn 5p": {"electrons_per_atom": 2.6, "centre_eV": -3.56, "lower_mark_eV": -7.7, "upper_mark_eV": -1.2}}, "states_at_the_fermi_level_per_eV_per_atom": 0.47, "mean_states_per_eV_per_atom_in_ranges_from_the_fermi_level": {"−1.5 to 0 eV": 0.94, "−0.3 to 0 eV": 0.43, "0 to 0.3 eV": 0.5, "0 to 1.5 eV": 0.61}, "shares_at_the_fermi_level_percent": {"Co 3d": 63, "Sn 5p": 23, "La 5d": 7, "Sn 5s": 4, "La 4f": 1, "the rest": 2}, "states_at_the_fermi_level_per_eV_per_atom_of_its_element": {"La 5d": 0.36, "La 4f": 0.069, "Co 3d": 0.81, "Sn 5s": 0.034, "Sn 5p": 0.2}}, "structure": {"cell": {"a": 6.735, "c": 9.373}, "sites": [["La", "2a", 0, 0, 0], ["Co", "8i", 0.1665, 0.1665, 0.4205], ["Sn", "4c", 0, 0.5, 0], ["Sn", "8i", 0.1817, 0.1817, 0.7019]], "relaxed_in": "r²SCAN", "starting_structure": "a calculated one from the Alexandria database"}, "ground_state": {"method": "r²SCAN", "program": "our DFT code", "energy_above_hull_meV_per_atom": 63, "magnetic_order": "ferromagnetic"}, "notes_on_the_results": {"notes": ["Within 1.5 eV of the Fermi level the density of states, per eV and atom and averaged over about 0.1 eV, is highest (2.20) at the lower end of that range. Within 1.5 eV of the Fermi level it is lowest (0.25) at −0.40 eV."]}, "run_times": {"this_property": ["Our DFT code, r²SCAN single point with density of states (11 atoms, 8×8×8 k-mesh, 14×14×14 k-mesh for the density of states, spin-polarised): 2.5 min on 16 vCPUs (AMD EPYC)."]}}